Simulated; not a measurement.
{"formula": "Pt2GaGe", "space_group": "P2_1/m", "property": "relaxed structure and formation energy", "method": {"name": "r²SCAN", "program": "our DFT code", "known_error": "On alloys and other crystals with few anions or none in our tests, it missed measured formation enthalpies by 0.05 eV per atom and volumes by 1.5% on average. Its competing phases and elements may have used any of our builds. Put on one zero, their energies agreed within 0.13 meV per atom in nine of ten, but about one magnetic run in fifty ended in another state."}, "notes": ["A learned potential took the relaxation's first steps, and DFT finished it. No distortion of lower symmetry was looked for, except any that an order of spins or orbitals brings, so the crystal may be unstable against one.", "The values with spin–orbit coupling rest on a further run, with no atom moved. All the others leave it out. In our tests on six compounds, our DFT code and VASP differed by 0.01 eV per atom on average in the coupling's effect on the formation energy.", "The hull is built from a list of measured and predicted phases of these elements, in the same method. Most of those were relaxed by a learned potential and then loosely by DFT, which in a few left the potential's cell as it was.", "In our tests the cohesive energies of 22 transition metals missed by 0.4 eV per atom on average, and a compound carries its elements' errors in proportion.", "The states at the Fermi level are averaged over about 0.1 eV.", "A label such as Pt1 counts that element's sites, in the structure's order.", "The formation energy is relative to fcc Pt, α-Ga and diamond Ge.", "Our list of phases has no other structure of this formula, so none was compared."], "values": {"formation_energy_eV_per_atom": -0.613, "energy_above_hull_meV_per_atom": 0, "cohesive_energy_eV_per_atom": 5.13, "band_gap_eV": 0.0, "states_at_fermi_level_per_eV_per_atom": 0.19, "unenhanced_sommerfeld_coefficient_mJ_per_K2_per_mol_of_atoms": 0.44, "density_g_per_cm3": 13.65, "volume_Å3_per_atom": 16.19, "magnetic_order": "none", "formation_energy_with_spin_orbit_eV_per_atom": -0.583, "band_gap_with_spin_orbit_eV": 0.0, "states_at_fermi_level_with_spin_orbit_per_eV_per_atom": 0.17, "dimensions_of_bonding": 3, "is_polar": false, "nearest_neighbours_Å": {"Pt–Ge": 2.48, "Pt–Ga": 2.52}, "neighbours": {"Pt1": "3 Ge (1 at 2.48 and 2 at 2.62 Å), 3 Ga (2 at 2.55 and 1 at 2.61 Å) and 4 Pt (1 at 2.84, 1 at 2.86 and 2 at 3.11 Å)", "Pt2": "3 Ge (2 at 2.52 and 1 at 2.64 Å), 3 Ga (1 at 2.52 and 2 at 2.64 Å) and 4 Pt (1 at 2.84, 1 at 2.86 and 2 at 3.15 Å)", "Ga": "6 Pt at 2.52 to 2.64 Å and 2 Ga at 2.94 Å", "Ge": "6 Pt at 2.48 to 2.64 Å"}, "shortest_distances_of_other_pairs_Å": {"Ge–Ge": 3.02, "Ga–Ge": 3.48}, "lowest_mixture_of_other_formulas": [{"formula": "Pt4Ga3Ge", "space_group": "Pm", "share_of_atoms": 0.667, "formation_energy_eV_per_atom": -0.659, "structure_is_by_analogy": true}, {"formula": "PtGe", "space_group": "Pnma", "share_of_atoms": 0.333, "formation_energy_eV_per_atom": -0.471, "structure_is_from": "the Materials Project"}], "energy_above_that_mixture_meV_per_atom": -17}, "structure": {"cell": {"a": 5.565, "b": 3.694, "c": 6.302, "beta": 90.49}, "sites": [["Pt", "2e", 0.0031, 0.25, 0.198], ["Pt", "2e", 0.5027, 0.25, 0.2977], ["Ga", "2e", 0.1851, 0.25, 0.5807], ["Ge", "2e", 0.6905, 0.25, 0.915]], "relaxed_in": "r²SCAN", "before_relaxation": {"source": "a guess, made by putting other elements into another crystal's structure, and relaxing or resizing it with learned potentials", "space_group": "P2_1/m", "cell": {"a": 5.642, "b": 3.696, "c": 6.26, "beta": 90.34}, "sites": [["Pt", "2e", 0.0055, 0.25, 0.1947], ["Pt", "2e", 0.5053, 0.25, 0.2959], ["Ga", "2e", 0.1866, 0.25, 0.5821], ["Ge", "2e", 0.6915, 0.25, 0.9142]]}}, "notes_on_the_results": {"notes": ["The relaxed crystal is itself among the listed phases, one built by analogy with a form of Pt₂GeSi.", "No lower state came from starting with parallel spins."]}, "run_times": {"relaxation_and_ground_state": ["The learned potential PET-MAD, first guess at the structure, which DFT may not use (8 atoms): 16 s on 4 vCPUs (AMD EPYC).", "Our DFT code, r²SCAN single point, 4 runs (8 atoms): from 10 s (72 k-points, spin-polarised) to 16 s (240 k-points, spin-polarised, light settings) on 4 vCPUs (AMD EPYC), summing to 52 s.", "Our DFT code, r²SCAN single point (8 atoms, 700 k-points): 9 s on 16 vCPUs (AMD EPYC).", "Our DFT code, r²SCAN relaxation (8 atoms, 294 k-points, 6 steps): 14 s on 16 vCPUs (AMD EPYC).", "Our DFT code, r²SCAN single point with band energies (8 atoms, 336 k-points, bands at 454 k-points): 11 s on 16 vCPUs (AMD EPYC).", "Our DFT code, r²SCAN single point with density of states (8 atoms, 160 k-points, 1,280-point k-mesh for the density of states): 12 s on 16 vCPUs (AMD EPYC).", "Our DFT code, r²SCAN+SOC single point with density of states (8 atoms, 160 k-points, 1,280-point k-mesh for the density of states): 32 s on 16 vCPUs (AMD EPYC).", "Together these used 25 vCPU-minutes."]}}